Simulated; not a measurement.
{"material": "amorphous SiO₂/largely crystalline HfO₂ with an oxide layer of 75% Al and 25% Zr", "family": "dipole layers between amorphous silica and largely crystalline hafnia", "design": {"dopant": "Al", "codopant": "Zr", "share": 25}, "added_cations_1e14_per_cm2": {"Al": 5.44, "Zr": 1.81}, "method": "Learned potentials made this structure. NEP89 quenched the two films, and PET-MAD relaxed them, and then, with every mass set to 25 u, melted the middle of the stack at 5000 K, held it at 3200 K for 4.5 ps, cooled it to 1400 K in 9 ps and then to 100 K, and relaxed it. r²SCAN at 500 eV (PAW, Γ point, dipole correction) then relaxed it for up to 12 steps, towards 0.12 eV/Å. Atoms tagged 0 stayed where the potentials put them, and those tagged 2 moved as one body. The undoped stacks' and crystalline oxides' values were calculated beforehand in the DFT code, with the same PAW files. A threshold shift is the vacuum step of a blank, which is the same stack with a layer of HfO₂, less this stack's.", "check_against_measurements": "This method missed its check: for six elements, differences between mean shifts were 0.32 V off, where 0.25 was allowed and predicting no change gives 0.44. That supports a large change's direction, and not its size. The other quantities are unchecked. Measured with Al alone, in other stacks: +40 mV for each 10¹⁴/cm² (Suarez-Segovia et al., IEEE Electron Device Letters), and +0.12 V for 0.56 nm of its oxide (Zheng et al., IEEE Transactions on Electron Devices, 2022). No measured shift was compared for Zr.", "limits": "There is no silicon channel, gate metal or fixed charge, and the layer was put at the interface by hand. The potentials have no explicit long-range electrostatics. PET-MAD's energies favour large dipoles more than r²SCAN's do, so it probably exaggerates differences between layers. The slab's free faces can set its gap. The melt's height is fixed by an assumed volume for each oxide, which the added thickness mostly repeats.", "note": "This is one small glass. Its step scatters from glass to glass by 0.6 to 1.2 V, depending on the layer, so only the mean of many is a prediction. A state's shares are as the DFT code divides it among the atoms, and another division would give other shares.", "zero_of_the_shifts": "The blank only adds HfO₂ to HfO₂, which should shift nothing, yet its vacuum step lies 0.26 ± 0.05 V from that of the stack with no layer, for an unknown cause. So the zero of these shifts is unsure by about that much, and those from the blank were mostly more negative than the measured ones.", "threshold_shift_of_all_cells_V": {"mean": 0.137, "standard_error": 0.077, "cells": 126, "mean_from_the_stack_with_no_layer": 0.397}, "r2SCAN": {"vacuum_step_hafnia_less_silica_eV": -2.638, "slab_gap_eV": 3.758, "highest_filled_state_shares": {"O": 0.96, "Si": 0.02, "Hf": 0.01, "Al": 0.01, "Zr": 0.0}, "lowest_empty_state_shares": {"O": 0.52, "Si": 0.0, "Hf": 0.48, "Al": 0.0, "Zr": 0.0}, "threshold_shift_V": 0.963, "largest_force_left_eV_per_angstrom": 0.107, "dopants": {"Al": {"effective_coordination_number": 3.91, "oxygen_bond_angstrom": 1.765, "share_of_its_oxygens_on_Si": 0.29, "share_of_its_oxygens_on_Hf": 0.75}, "Zr": {"effective_coordination_number": 4.84, "oxygen_bond_angstrom": 2.042, "share_of_its_oxygens_on_Si": 0.09, "share_of_its_oxygens_on_Hf": 0.91}}, "Si_O_Si_bridges": 40, "oxygens_on_one_Si": 17, "O_O_bonds": 0}, "structure_from_the_learned_potentials": {"cell_angstrom": [10.5, 10.5, 29.0], "elements": "O O O Si O O O Si Si Si O O O O Si O O O O O O O O O O Si Si O O O Si Si O Si O O Si O O O Si Si Si O Si O O Si O O O O O O O O Si O Si O O Si Si O Si O Si Si O Si O O O Hf O O Hf O O Hf O O O Hf O O Hf Hf Hf O O Hf Hf O O O Hf Hf O O O O O O O Hf O Hf Hf Hf O O O O O O O Hf O O Hf O O Hf O Hf O O O Hf Hf O Hf O O O O O O O O Hf Hf O O Al Al Zr O O O Al O O Al O O O Al Al O O O O Zr", "tags": "100111011010110110000010100110101110001000001010011100100010110000110111221221111112122221112211212222122111121212221111221121111111212112222121111111111111111111111", "positions_angstrom": [[8.36, 8.626, 11.706], [8.244, 7.063, 5.262], [1.873, 1.411, 7.081], [1.938, 3.317, 11.523], [10.041, 6.762, 12.551], [2.198, 6.747, 10.363], [1.326, 9.439, 7.351], [6.208, 5.311, 10.621], [9.906, 2.711, 9.724], [7.905, 9.722, 8.558], [2.079, 6.753, 17.54], [9.821, 8.393, 6.54], [2.834, 8.682, 15.812], [2.68, 2.163, 12.357], [4.308, 3.884, 6.471], [2.912, 8.218, 12.183], [5.559, 3.82, 10.287], [9.495, 9.501, 8.887], [7.973, 9.884, 5.347], [5.726, 4.216, 5.747], [7.394, 2.097, 5.615], [3.8, 10.243, 7.576], [9.428, 1.268, 13.05], [7.485, 3.846, 7.664], [7.204, 5.741, 9.386], [7.238, 3.66, 6.051], [0.405, 1.994, 6.831], [0.723, 2.705, 10.629], [0.31, 3.641, 19.236], [1.698, 5.361, 7.818], [2.786, 8.494, 14.023], [2.68, 9.256, 8.198], [2.974, 3.923, 10.409], [1.922, 8.306, 10.893], [8.775, 1.84, 10.499], [7.784, 0.582, 7.677], [1.443, 4.853, 6.287], [3.001, 4.612, 5.776], [1.353, 4.45, 12.542], [8.394, 4.509, 5.272], [8.338, 4.94, 8.522], [3.43, 1.327, 7.471], [1.965, 6.646, 8.757], [0.536, 7.417, 8.814], [7.028, 9.497, 11.416], [4.382, 4.26, 8.075], [9.367, 4.234, 9.545], [0.031, 8.687, 7.943], [7.431, 8.528, 7.519], [2.423, 9.43, 9.809], [1.561, 7.344, 14.335], [7.149, 0.464, 12.069], [0.649, 3.451, 6.194], [0.347, 5.81, 5.484], [6.942, 9.702, 9.809], [4.195, 2.248, 6.384], [9.213, 5.822, 5.799], [9.158, 5.789, 7.426], [9.486, 4.37, 19.7], [9.852, 1.128, 5.951], [0.492, 8.829, 11.388], [7.553, 4.402, 13.166], [8.248, 0.815, 6.123], [3.086, 7.684, 8.138], [8.273, 8.459, 6.104], [10.147, 2.132, 8.226], [9.79, 8.325, 12.362], [4.191, 3.429, 9.468], [3.798, 1.894, 8.943], [8.253, 1.625, 12.026], [8.933, 4.847, 13.925], [5.026, 6.324, 11.022], [9.222, 1.025, 21.462], [5.298, 9.862, 22.163], [4.239, 7.609, 13.925], [4.024, 2.719, 23.36], [5.497, 6.182, 21.85], [0.32, 10.416, 19.454], [9.538, 7.996, 20.982], [6.226, 4.497, 18.975], [9.758, 5.927, 19.821], [8.246, 3.813, 18.87], [6.478, 4.588, 14.391], [2.918, 7.745, 23.107], [2.689, 10.097, 13.791], [1.13, 4.395, 21.667], [5.391, 2.649, 21.82], [7.852, 0.982, 22.998], [0.46, 6.391, 21.65], [9.874, 8.12, 17.893], [4.92, 5.959, 19.628], [9.48, 10.236, 17.82], [2.678, 4.398, 22.969], [3.478, 9.7, 23.555], [6.912, 7.063, 15.411], [7.265, 6.856, 20.795], [0.059, 2.593, 21.927], [3.85, 9.866, 17.152], [6.097, 8.131, 22.652], [6.946, 5.97, 23.347], [3.884, 4.302, 21.324], [6.412, 4.368, 21.443], [7.938, 9.404, 18.977], [8.812, 9.503, 22.96], [1.223, 8.34, 22.197], [8.164, 5.594, 15.846], [9.095, 3.855, 21.212], [9.856, 0.311, 14.701], [2.324, 4.053, 19.736], [8.073, 7.604, 22.521], [8.165, 1.282, 18.36], [9.22, 2.652, 23.48], [2.704, 3.94, 17.795], [1.547, 2.728, 23.532], [1.648, 6.154, 23.411], [1.202, 0.736, 21.992], [1.022, 1.542, 14.723], [5.077, 7.388, 15.764], [0.332, 9.796, 16.3], [10.302, 1.813, 17.083], [10.309, 9.832, 21.398], [3.951, 7.772, 21.448], [9.906, 9.1, 13.79], [0.405, 5.585, 13.835], [6.235, 0.039, 23.738], [0.812, 7.84, 16.356], [5.524, 9.535, 20.142], [2.151, 2.134, 20.03], [6.168, 1.772, 15.153], [3.473, 7.478, 19.363], [1.623, 2.516, 16.382], [5.317, 9.481, 15.647], [7.984, 4.296, 22.845], [9.985, 6.448, 15.691], [6.515, 0.921, 21.433], [2.046, 6.219, 20.182], [5.658, 3.836, 17.295], [6.745, 2.735, 23.328], [9.376, 6.028, 22.857], [3.901, 0.923, 21.484], [4.103, 6.01, 23.369], [8.397, 7.428, 19.131], [2.777, 1.118, 23.131], [5.528, 0.514, 17.542], [2.868, 9.459, 19.049], [4.619, 7.58, 12.129], [2.003, 0.571, 19.203], [5.192, 3.382, 15.451], [8.246, 0.013, 15.988], [7.498, 6.086, 17.934], [3.384, 2.329, 15.167], [2.598, 5.307, 16.638], [8.37, 3.706, 16.279], [1.398, 4.466, 15.615], [2.569, 1.322, 13.838], [4.583, 7.989, 17.718], [2.508, 0.966, 17.517], [5.717, 8.852, 11.988], [6.469, 0.274, 15.941], [8.813, 2.672, 17.532], [5.71, 2.618, 19.71], [4.136, 5.548, 15.868], [7.197, 5.329, 11.917], [7.509, 2.918, 12.607], [6.467, 0.551, 19.314]]}, "structure_after_r2SCAN": {"cell_angstrom": [10.5, 10.5, 29.0], "elements": "O O O Si O O O Si Si Si O O O O Si O O O O O O O O O O Si Si O O O Si Si O Si O O Si O O O Si Si Si O Si O O Si O O O O O O O O Si O Si O O Si Si O Si O Si Si O Si O O O Hf O O Hf O O Hf O O O Hf O O Hf Hf Hf O O Hf Hf O O O Hf Hf O O O O O O O Hf O Hf Hf Hf O O O O O O O Hf O O Hf O O Hf O Hf O O O Hf Hf O Hf O O O O O O O O Hf Hf O O Al Al Zr O O O Al O O Al O O O Al Al O O O O Zr", "tags": "100111011010110110000010100110101110001000001010011100100010110000110111221221111112122221112211212222122111121212221111221121111111212112222121111111111111111111111", "positions_angstrom": [[8.515, 8.385, 11.574], [8.244, 7.063, 5.262], [1.873, 1.411, 7.081], [2.068, 3.174, 11.515], [10.26, 6.609, 12.504], [2.246, 6.71, 10.352], [1.326, 9.439, 7.351], [6.293, 5.21, 10.625], [9.96, 2.69, 9.73], [7.905, 9.722, 8.558], [2.452, 6.449, 17.563], [9.821, 8.393, 6.54], [3.145, 8.384, 15.824], [2.749, 1.932, 12.279], [4.308, 3.884, 6.471], [3.094, 8.122, 12.177], [5.682, 3.725, 10.229], [9.495, 9.501, 8.887], [7.973, 9.884, 5.347], [5.726, 4.216, 5.747], [7.394, 2.097, 5.615], [3.8, 10.243, 7.576], [9.647, 1.241, 13.176], [7.485, 3.846, 7.664], [7.254, 5.751, 9.419], [7.238, 3.66, 6.051], [0.405, 1.994, 6.831], [0.824, 2.737, 10.57], [0.775, 3.266, 19.285], [1.698, 5.361, 7.818], [3.028, 8.294, 14.032], [2.68, 9.256, 8.198], [3.124, 3.872, 10.49], [2.07, 8.265, 10.909], [8.964, 1.717, 10.572], [7.784, 0.582, 7.677], [1.443, 4.853, 6.287], [3.001, 4.612, 5.776], [1.556, 4.263, 12.615], [8.394, 4.509, 5.272], [8.338, 4.94, 8.522], [3.43, 1.327, 7.471], [1.965, 6.646, 8.757], [0.536, 7.417, 8.814], [7.216, 9.348, 11.424], [4.382, 4.26, 8.075], [9.332, 4.182, 9.562], [0.031, 8.687, 7.943], [7.431, 8.528, 7.519], [2.514, 9.412, 9.829], [1.766, 7.182, 14.312], [7.471, 0.238, 12.199], [0.649, 3.451, 6.194], [0.347, 5.81, 5.484], [7.002, 9.709, 9.857], [4.195, 2.248, 6.384], [9.213, 5.822, 5.799], [9.158, 5.789, 7.426], [9.941, 4.004, 19.703], [9.852, 1.128, 5.951], [0.648, 8.773, 11.426], [7.725, 4.248, 13.151], [8.248, 0.815, 6.123], [3.086, 7.684, 8.138], [8.273, 8.459, 6.104], [10.147, 2.132, 8.226], [9.929, 8.162, 12.305], [4.268, 3.398, 9.456], [3.798, 1.894, 8.943], [8.479, 1.483, 12.104], [9.132, 4.69, 13.87], [5.092, 6.195, 11.008], [9.689, 0.671, 21.47], [5.765, 9.508, 22.171], [4.447, 7.364, 13.888], [4.492, 2.365, 23.369], [5.964, 5.829, 21.858], [0.744, 10.107, 19.462], [10.003, 7.647, 20.994], [6.672, 4.171, 18.987], [10.204, 5.562, 19.839], [8.694, 3.481, 18.86], [6.736, 4.366, 14.454], [3.385, 7.391, 23.115], [3.001, 9.903, 13.864], [1.597, 4.041, 21.676], [5.858, 2.295, 21.828], [8.319, 0.629, 23.007], [0.927, 6.038, 21.658], [10.333, 7.821, 17.976], [5.366, 5.632, 19.632], [9.876, 9.935, 17.84], [3.145, 4.044, 22.978], [3.946, 9.346, 23.564], [7.211, 6.788, 15.496], [7.732, 6.5, 20.814], [0.526, 2.24, 21.935], [4.198, 9.566, 17.14], [6.564, 7.777, 22.66], [7.413, 5.616, 23.356], [4.351, 3.948, 21.333], [6.879, 4.014, 21.452], [8.364, 9.072, 19.013], [9.279, 9.15, 22.969], [1.69, 7.986, 22.206], [8.452, 5.292, 15.879], [9.543, 3.486, 21.215], [10.106, 0.101, 14.706], [2.79, 3.711, 19.742], [8.54, 7.25, 22.53], [8.555, 0.966, 18.409], [9.688, 2.298, 23.488], [3.112, 3.622, 17.791], [2.014, 2.374, 23.541], [2.115, 5.8, 23.42], [1.669, 0.382, 22.0], [1.31, 1.273, 14.735], [5.355, 7.096, 15.706], [0.599, 9.465, 16.24], [10.65, 1.485, 17.094], [10.776, 9.479, 21.407], [4.418, 7.418, 21.457], [9.962, 8.948, 13.726], [0.59, 5.446, 13.807], [6.702, -0.314, 23.746], [1.149, 7.535, 16.394], [5.96, 9.156, 20.151], [2.635, 1.794, 20.052], [6.443, 1.509, 15.199], [3.927, 7.164, 19.361], [1.944, 2.248, 16.365], [5.628, 9.203, 15.622], [8.451, 3.942, 22.854], [10.27, 6.178, 15.723], [6.982, 0.567, 21.442], [2.508, 5.877, 20.201], [6.05, 3.596, 17.307], [7.212, 2.381, 23.337], [9.843, 5.674, 22.866], [4.368, 0.569, 21.493], [4.57, 5.657, 23.378], [8.849, 7.099, 19.159], [3.244, 0.765, 23.139], [5.893, 0.172, 17.571], [3.287, 9.151, 19.064], [4.782, 7.461, 12.105], [2.416, 0.257, 19.197], [5.476, 3.13, 15.473], [8.548, -0.216, 16.038], [7.942, 5.76, 17.975], [3.663, 2.116, 15.097], [2.923, 5.0, 16.66], [8.739, 3.393, 16.257], [1.676, 4.196, 15.687], [2.816, 1.122, 13.785], [4.945, 7.668, 17.674], [2.859, 0.654, 17.498], [5.916, 8.702, 12.026], [6.778, -0.001, 15.946], [9.15, 2.336, 17.502], [6.154, 2.275, 19.718], [4.437, 5.25, 15.846], [7.252, 5.193, 11.954], [7.652, 2.766, 12.595], [6.874, 0.198, 19.32]]}, "run_times": ["melt and quench of 2 cells with the learned potential PET-MAD, 64 runs (165 atoms): 2,112 to 6,407 s each on 4 vCPUs (AMD EPYC, Intel Xeon).", "r²SCAN relaxation, 128 runs (165 atoms): 99 to 1,020 s each on 16 vCPUs (AMD EPYC, Intel Xeon).", "HSE06 single point, 3 runs (165 atoms): 383 to 416 s each on 16 vCPUs (AMD EPYC)."]}